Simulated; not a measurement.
{"formula": "SrIrGe3", "space_group": "I4mm", "property": "electric field gradients and quadrupole couplings", "method": {"name": "r²SCAN", "program": "dft", "known_error": "These runs use's own PAW data, which differ from the ground state's."}, "notes": ["The gradients are for atoms at rest. Vzz is the tensor's principal value of largest size. A coupling is the size of eQVzz/h, for the isotope's tabulated quadrupole moment Q (Stone, IAEA, INDC(NDS)-0833, 2021). A site's number counts its element's sites in the structure's order.", "Spin–orbit coupling is left out, which can move the gradients at and beside Ir. In our tests it moved some heavy elements' by next to nothing, and Bi's in Bi₂Se₃ by over half."], "caution": "Some of these results are doubtful; see the notes after them.", "structure": {"cell": {"a": 4.48, "c": 10.095}, "sites": [["Sr", "2a", 0, 0, 0], ["Ir", "2a", 0, 0, 0.3499], ["Ge", "2a", 0, 0, 0.5879], ["Ge", "4b", 0, 0.5, 0.2462]], "relaxed_in": "r²SCAN", "starting_structure": "a calculated one from the Materials Project"}, "values": {"sites": {"Sr": {"Vzz_1e21_V_per_m2": 1.28, "asymmetry": 0.0, "isotope": "87Sr", "quadrupole_coupling_size_MHz": 9.42, "highest_NQR_line_MHz": 1.57}, "Ir": {"Vzz_1e21_V_per_m2": -1.3, "asymmetry": 0.0, "Vzz_axis": "along c (towards a neighbouring Ge)", "isotope": "191Ir", "quadrupole_coupling_size_MHz": 25.7, "highest_NQR_line_MHz": 12.9}, "Ge1": {"Vzz_1e21_V_per_m2": -10.9, "asymmetry": 0.0, "isotope": "73Ge", "quadrupole_coupling_size_MHz": 51.5, "highest_NQR_line_MHz": 8.58}, "Ge2": {"Vzz_1e21_V_per_m2": 17.5, "asymmetry": 0.05, "isotope": "73Ge", "quadrupole_coupling_size_MHz": 83.1, "highest_NQR_line_MHz": 13.8}}}, "ground_state": {"method": "r²SCAN", "program": "dft", "energy_above_hull_meV_per_atom": 0, "magnetic_order": "none"}, "notes_on_the_results": {"notes": ["At Ir, a coarser mesh of k-points changes the gradient by 7%.", "By Löwdin's projections in the DFT code, Ir's d orbitals hold 8.10 electrons, and dxy + dx²−y² − (dxz + dyz)/2 − dz² is −0.06, with z along the axis of Vzz. These counts move charge from anions to cations, so they compare only between sites with like neighbours, and to about 0.03 electron. A positive imbalance makes Vzz more positive, but uneven p orbitals, which aren't counted, often outweigh it.", "The gradient at Ir is less sure than the known error says.", "At Sr, Ge1 and Ge2, a coarser mesh of k-points may change the gradient by up to a quarter, or by 0.04 × 10²¹ V/m² where it is small."]}, "run_times": {"this_property": ["r²SCAN single point with electric field gradients (5 atoms, 3,888 k-points): 57 s on 4 vCPUs (Intel Xeon).", "r²SCAN single point with electric field gradients on a coarser k-mesh as a check (5 atoms, 2,025 k-points): 32 s on 4 vCPUs (Intel Xeon).", "r²SCAN single point (5 atoms, 864 k-points): 19 s on 4 vCPUs (Intel Xeon).", "Together these used 7.2 vCPU-minutes."]}}